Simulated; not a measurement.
{"material": "amorphous Y₀.₉La₀.₁O₀.₉₁N₀.₃₉ on monolayer MoS₂", "family": "amorphous insulators on monolayer channels", "design": {"channel": "MoS2", "host": "Y", "guest": "La", "share": 0.1, "nitrogen": 0.3}, "what": "one cell of amorphous Y₀.₉La₀.₁O₀.₉₁N₀.₃₉", "formula": "La4Y39N17O39", "method": "Quenched from the melt with the learned potential PET-MAD, which also gave the vibrations, and relaxed with its cell in r²SCAN (our DFT code). The gap with vibrations is from one snapshot, so its difference from the gap at rest is noisy. A gap is at Γ. It passes over one filled level for every 20 anions, and up to as many empty ones that are spread over fewer than ten atoms. The optical permittivity is from r²SCAN in VASP.", "check_against_measurements": {"summary": "This method failed its check, against 20 barriers for holes by photoemission on MoS₂ and WS₂ of one or more layers. A change of insulator was 1.31 eV off (root mean square), where 0.5 was allowed and predicting no change gives 1.28. The values were 1.0 eV off, and the worst, one each of TiO₂ and ZnO, 2.5 eV. Three changes of channel on silica were 0.95 eV off, against 0.57. Six conduction edges by internal photoemission were from 0.4 eV too low to 1.4 eV too high. These figures are from before hydrogen was tethered to the anions in the melt. The channel's gap, which the barrier for electrons subtracts, is unchecked, as are the density, the permittivity and the bonds.", "properties": {}}, "caveats": ["By our own rule, a cell is partly crystallised if its cations' strongest Bragg peak is over half a perfect crystal's. Glassy ones have 0.15 to 0.4 of it, and some lie between.", "The hybrid's gaps of these glasses can miss those of real films by about 2 eV either way. Silica's is 9.9 eV against a measured 8.9 (Afanas'ev and Stesmans, 2000)."], "quench_ps": 13.8, "partly_crystallised": false, "density_g_cm3": 5.04, "optical_permittivity_zz": 4.66, "gap_ev": {"r2scan": 2.527, "hse06": 3.239, "dielectric_dependent_pbe0": 3.7, "dielectric_dependent_pbe0_with_vibrations": 3.539}, "cations": {"La": {"anions_around": 6.25, "median_bond_angstrom": 2.466}, "Y": {"anions_around": 5.487, "median_bond_angstrom": 2.296}}, "largest_force_left_ev_angstrom": 0.048, "structure_from_learned_potential": {"lattice_angstrom": [[11.782, 0.0, 0.0], [0.0, 11.782, 0.0], [0.0, 0.0, 11.782]], "sites_fractional": [["O", 0.1172, 0.9757, 0.7854], ["Y", 0.5257, 0.8288, 0.494], ["N", 0.0903, 0.4074, 0.607], ["O", 0.8623, 0.9778, 0.5974], ["Y", 0.8339, 0.2751, 0.1919], ["Y", 0.9758, 0.5168, 0.4871], ["N", 0.1986, 0.4364, 0.0857], ["Y", 0.7454, 0.3215, 0.923], ["O", 0.0379, 0.9672, 0.0671], ["O", 0.2939, 0.6968, 0.1083], ["Y", 0.4938, 0.066, 0.629], ["O", 0.1169, 0.8809, 0.5414], ["Y", 0.6542, 0.8551, 0.8675], ["O", 0.0518, 0.7213, 0.0705], ["N", 0.7889, 0.7064, 0.9058], ["Y", 0.9248, 0.6018, 0.8144], ["Y", 0.7119, 0.5557, 0.655], ["Y", 0.0311, 0.0291, 0.6305], ["N", 0.7911, 0.443, 0.7864], ["Y", 0.9099, 0.8236, 0.0029], ["O", 0.4156, 0.2303, 0.5566], ["O", 0.4876, 0.5016, 0.0771], ["Y", 0.7431, 0.7987, 0.2805], ["La", 0.238, 0.1572, 0.1403], ["N", 0.0437, 0.4514, 0.8572], ["O", 0.3142, 0.54, 0.8739], ["O", 0.6251, 0.4321, 0.5457], ["O", 0.1047, 0.1121, 0.2919], ["N", 0.424, 0.2431, 0.1079], ["Y", 0.1829, 0.5168, 0.7328], ["Y", 0.7599, 0.0271, 0.4424], ["N", 0.8961, 0.636, 0.6243], ["Y", 0.9665, 0.9934, 0.2514], ["N", 0.8829, 0.8795, 0.3888], ["N", 0.8581, 0.148, 0.3309], ["N", 0.1446, 0.595, 0.4073], ["Y", 0.2313, 0.0043, 0.4188], ["O", 0.5345, 0.731, 0.9287], ["O", 0.5885, 0.9923, 0.0139], ["Y", 0.4058, 0.2772, 0.3724], ["Y", 0.4126, 0.6823, 0.8019], ["Y", 0.7656, 0.0635, 0.73], ["La", 0.5275, 0.0554, 0.2253], ["N", 0.6279, 0.9094, 0.6754], ["O", 0.1034, 0.6795, 0.8155], ["N", 0.1669, 0.1858, 0.9466], ["Y", 0.1806, 0.8058, 0.7055], ["O", 0.7522, 0.4296, 0.0761], ["Y", 0.0471, 0.7637, 0.3996], ["Y", 0.0091, 0.0794, 0.9115], ["O", 0.669, 0.1488, 0.5779], ["O", 0.386, 0.9555, 0.5264], ["O", 0.4446, 0.687, 0.4002], ["O", 0.6689, 0.2092, 0.1032], ["O", 0.217, 0.3209, 0.3897], ["O", 0.8156, 0.9085, 0.1432], ["O", 0.3544, 0.0957, 0.3099], ["Y", 0.8127, 0.797, 0.5676], ["Y", 0.3163, 0.5749, 0.4825], ["O", 0.5521, 0.5639, 0.7495], ["O", 0.7215, 0.4079, 0.3084], ["O", 0.5779, 0.2193, 0.3313], ["La", 0.5014, 0.3711, 0.6997], ["O", 0.29, 0.667, 0.6464], ["O", 0.3219, 0.8488, 0.8111], ["Y", 0.573, 0.3628, 0.1778], ["O", 0.8818, 0.3444, 0.5187], ["Y", 0.9445, 0.3435, 0.708], ["Y", 0.7586, 0.0558, 0.0311], ["O", 0.1405, 0.8825, 0.294], ["Y", 0.5992, 0.5539, 0.3923], ["O", 0.4236, 0.1173, 0.7966], ["O", 0.3337, 0.4385, 0.6315], ["Y", 0.827, 0.5365, 0.2198], ["Y", 0.5203, 0.1622, 0.9544], ["N", 0.9808, 0.3863, 0.2598], ["Y", 0.4434, 0.6307, 0.2004], ["N", 0.619, 0.9242, 0.3584], ["Y", 0.2818, 0.0212, 0.8742], ["O", 0.5431, 0.3472, 0.8973], ["O", 0.94, 0.1588, 0.7426], ["O", 0.1336, 0.1346, 0.5256], ["O", 0.6679, 0.6924, 0.5095], ["N", 0.8365, 0.9643, 0.888], ["Y", 0.7135, 0.2923, 0.459], ["Y", 0.1723, 0.6025, 0.9941], ["Y", 0.0186, 0.2436, 0.395], ["Y", 0.3639, 0.3952, 0.9978], ["O", 0.2994, 0.9875, 0.0561], ["La", 0.6428, 0.5752, 0.9573], ["Y", 0.0615, 0.338, 0.9997], ["O", 0.6859, 0.1593, 0.866], ["N", 0.4408, 0.463, 0.3223], ["O", 0.8981, 0.2143, 0.0174], ["Y", 0.1602, 0.4577, 0.2695], ["Y", 0.188, 0.8494, 0.1198], ["O", 0.8949, 0.6422, 0.3524], ["Y", 0.2289, 0.2897, 0.5755], ["N", 0.6533, 0.634, 0.2232]]}, "structure_after_r2scan": {"lattice_angstrom": [[11.755, 0.016, -0.239], [0.016, 11.945, -0.249], [-0.239, -0.249, 11.472]], "sites_fractional": [["O", 0.1077, 0.9718, 0.7737], ["Y", 0.5475, 0.8414, 0.4993], ["N", 0.0941, 0.3738, 0.6105], ["O", 0.8525, 0.9571, 0.5784], ["Y", 0.8316, 0.2772, 0.1959], ["Y", 0.9967, 0.5073, 0.5001], ["N", 0.1999, 0.4191, 0.093], ["Y", 0.7386, 0.3291, 0.9158], ["O", 0.0459, 0.9441, 0.0421], ["O", 0.2779, 0.6921, 0.1217], ["Y", 0.4913, 0.0786, 0.6235], ["O", 0.0667, 0.8433, 0.559], ["Y", 0.6325, 0.864, 0.8664], ["O", 0.0147, 0.6314, 0.1645], ["N", 0.7641, 0.7063, 0.8728], ["Y", 0.9162, 0.5807, 0.8286], ["Y", 0.6934, 0.6032, 0.6892], ["Y", 0.0289, 0.0165, 0.6102], ["N", 0.7792, 0.4434, 0.7735], ["Y", 0.902, 0.8231, 0.97], ["O", 0.4364, 0.2501, 0.5545], ["O", 0.479, 0.5111, 0.0781], ["Y", 0.739, 0.8131, 0.2477], ["La", 0.2435, 0.1726, 0.1417], ["N", 0.0432, 0.4474, 0.866], ["O", 0.2864, 0.5441, 0.8903], ["O", 0.6328, 0.4592, 0.5534], ["O", 0.1158, 0.106, 0.2819], ["N", 0.4273, 0.2537, 0.1047], ["Y", 0.1698, 0.507, 0.7311], ["Y", 0.7691, 0.0295, 0.4241], ["N", 0.9827, 0.6284, 0.6574], ["Y", 0.9806, 0.9828, 0.23], ["N", 0.8998, 0.8631, 0.3506], ["N", 0.8725, 0.1361, 0.3114], ["N", 0.1611, 0.5884, 0.4165], ["Y", 0.2455, 0.0055, 0.3942], ["O", 0.5222, 0.7489, 0.9538], ["O", 0.5854, 0.0057, 0.004], ["Y", 0.4179, 0.2907, 0.3681], ["Y", 0.3811, 0.6891, 0.8407], ["Y", 0.7577, 0.0513, 0.715], ["La", 0.527, 0.0632, 0.2124], ["N", 0.5976, 0.9295, 0.6861], ["O", 0.0489, 0.7125, 0.9068], ["N", 0.1592, 0.1756, 0.9422], ["Y", 0.1209, 0.7803, 0.7326], ["O", 0.7674, 0.4396, 0.0738], ["Y", 0.0634, 0.7307, 0.3294], ["Y", 0.0014, 0.0723, 0.8985], ["O", 0.6784, 0.1439, 0.5592], ["O", 0.3955, 0.961, 0.5111], ["O", 0.4589, 0.6909, 0.4183], ["O", 0.6705, 0.2233, 0.0892], ["O", 0.2262, 0.3088, 0.3844], ["O", 0.815, 0.9131, 0.1159], ["O", 0.3648, 0.1068, 0.3067], ["Y", 0.8828, 0.7741, 0.5285], ["Y", 0.3264, 0.5941, 0.5107], ["O", 0.5246, 0.5912, 0.7498], ["O", 0.7313, 0.4144, 0.3132], ["O", 0.5882, 0.2298, 0.3231], ["La", 0.5101, 0.3958, 0.6976], ["O", 0.2624, 0.6724, 0.6779], ["O", 0.2657, 0.8346, 0.8784], ["Y", 0.5767, 0.3736, 0.177], ["O", 0.8861, 0.3329, 0.5139], ["Y", 0.9392, 0.328, 0.7013], ["Y", 0.7591, 0.0659, 0.021], ["O", 0.1587, 0.8776, 0.2688], ["Y", 0.6244, 0.5675, 0.3972], ["O", 0.4024, 0.1254, 0.7867], ["O", 0.3275, 0.4454, 0.6329], ["Y", 0.8587, 0.5378, 0.2236], ["Y", 0.5179, 0.1721, 0.9435], ["N", 0.9868, 0.3788, 0.2662], ["Y", 0.4342, 0.6295, 0.2175], ["N", 0.6234, 0.9289, 0.3442], ["Y", 0.2709, 0.0289, 0.8677], ["O", 0.5412, 0.3552, 0.8964], ["O", 0.9347, 0.1469, 0.7279], ["O", 0.1507, 0.1167, 0.5226], ["O", 0.6951, 0.7062, 0.5288], ["N", 0.8298, 0.9637, 0.8758], ["Y", 0.7083, 0.3065, 0.4689], ["Y", 0.1454, 0.588, 0.0233], ["Y", 0.0275, 0.2352, 0.394], ["Y", 0.3586, 0.3993, 0.9945], ["O", 0.3192, 0.0063, 0.0575], ["La", 0.6393, 0.5979, 0.9936], ["Y", 0.0572, 0.327, 0.0014], ["O", 0.6813, 0.1634, 0.8496], ["N", 0.4582, 0.4697, 0.3235], ["O", 0.8972, 0.2115, 0.011], ["Y", 0.1645, 0.4489, 0.2788], ["Y", 0.2148, 0.8592, 0.0734], ["O", 0.9021, 0.6285, 0.3924], ["Y", 0.2437, 0.278, 0.5755], ["N", 0.663, 0.6388, 0.2135]]}, "run_times": ["r²SCAN and HSE06 on the channel in our DFT code, 2 runs (3 to 12 atoms): 8 to 30 s each on 16 vCPUs (AMD EPYC, Intel Xeon).", "melt, quench and vibrations of the glass with PET-MAD, 6 runs (99 atoms): 1,767 to 1,987 s each on 4 vCPUs (AMD EPYC).", "r²SCAN relaxation of the glass in our DFT code, 6 runs (99 atoms): 132 to 660 s each on 16 vCPUs (AMD EPYC, Intel Xeon).", "levels of the glass in our DFT code, once with HSE06 and twice with dielectric-dependent PBE0, 6 runs (99 atoms): 228 to 455 s each on 16 vCPUs (AMD EPYC).", "melt and quench of the film with PET-MAD, 16 runs (122 atoms): 691 to 2,136 s each on 4 vCPUs (AMD EPYC, Intel Xeon).", "relaxation of the sheet on the film with PET-MAD and D3, 16 runs (158 atoms): 229 to 1,014 s each on 4 vCPUs (AMD EPYC, Intel Xeon).", "r²SCAN+rVV10 relaxation of the stack in our DFT code, 16 runs (158 atoms): 66 to 253 s each on 16 vCPUs (AMD EPYC, Intel Xeon)."]}